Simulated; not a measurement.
{"property": "hyperfine couplings of a paramagnetic defect, as ESR and ENDOR would see them", "host": "wurtzite GaN", "formula": "GaN", "defect": "an interstitial O", "symbol": "O_i", "charge": -1, "spin_S": "1/2", "method": "Every coupling is calculated by DFT, and not measured, in the plane-wave PAW program VASP 6.6.1 (a patched build), with the tensors as in Szász, Hornos, Marsman and Gali (Phys. Rev. B 88, 075202). Each is under its method's name: the screened hybrid HSE06; DD-PBE0, an unscreened hybrid with a share of 1/ε∞ = 0.184 of exact exchange (with ε∞ from r²SCAN in our DFT code); the meta-GGA r²SCAN; or the GGA PBEsol. With less exact exchange a trapped carrier tends to spread further. The cell has 156 sites, on r²SCAN's lattice from our DFT code, with the Γ point alone, a cutoff of 405 eV and the PAW files Ga_d_GW, N and O. The starting structure and the spin came from an earlier search over sites, shapes and spins, in r²SCAN and HSE06 in our DFT code. HSE06 relaxed it at that spin, aiming at forces under 0.05 eV/Å. Each method was then made self-consistent at that one structure and spin, from HSE06's orbitals. To show the one k-point's error, which is probably smaller in the hybrids, PBEsol was also run on a 2×2×2 Monkhorst–Pack mesh. The contact term includes VASP's perturbative term for the core's polarisation at N and O, which VASP finds with a GGA's potential in every method. It leaves out the frozen core's polarisation at Ga. The calculation is scalar-relativistic, with no spin–orbit coupling, and so has no g shift and no orbital term. It has no vibrations either. Nuclear spins, moments and abundances are from EasySpin's table, after Stone (IAEA INDC(NDS)-0658 and 0650).", "lab_check": "For nuclei other than transition-metal guests' own, the method passed its check against 73 measured couplings of 45 centres: HSE06's median error in a coupling's size was 7%, with 65 within 30%. DD-PBE0's was 7%, r²SCAN's 10% and PBEsol's 19%. HSE06's median error in 16 measured quadrupole couplings' sizes was 8%, and 58 of 71 centres had the point group of their source's model. Signs weren't checked, and many of the measured values were read from abstracts or from others' tables. Another 8 measured centres have no finished calculation.", "known_error": "In tests in HSE06 on a few centres, the largest coupling of the atom with the most spin changed by up to 7% in a cell twice as large (5 centres, in SiC, AlN, Si₃N₄ and HfO₂), by up to 3% with a higher cutoff and finer grids (9 centres), and by under 1% when relaxed further (10). In the first two of those tests, weaker couplings changed by up to 11% and 6%. All of those were at the Γ point. For five more centres in smaller cells of InGaZnO₄, In₂O₃ and ZnO, three of them at a mean-value point, the higher cutoff and finer grids changed none by over 4%. In narrower gaps the spin reaches further, and the errors are larger: for Se⁺ in Si, in PBEsol, 512 sites on a mesh changed the nearest Si's coupling by about 20%, and a weaker one by over a factor of two. Each PAW file was tested on a few small radicals or free ions, against all-electron X2C in PySCF in the same functional, with the coupling's operator by our own code. Each isotope below has VASP's error in a for the worst test with s-like spin, and for the worst with pure p or d spin, whose a comes from polarisation alone, where there was such a test. Those errors are percentages of the all-electron HSE06 value, and a positive one lies on the side away from zero. With p or d spin, much of r²SCAN's and PBEsol's difference from HSE06 in a is this error in the core's treatment, so b and the atoms' spins compare the functionals more fairly. The field gradients weren't tested in that way. Quadrupole couplings of B, Zn, Ga, Ge and In may be somewhat off. Searching 47 defects again, with three times the random moves, found a state that was over 0.1 eV lower at 5 of their 154 stable charges (3%), all in oxides.", "definitions": "Couplings are for H = S·A·I, with the state's whole spin S, and include the sign of the isotope's magnetic moment. The isotropic part a is the contact term. The axial part b is half of the dipolar principal value of largest size, so an axial tensor has a + 2b along its axis and a − b across it. At g = 2, 28.0 MHz splits a line by 1 mT. Vzz is the electric field gradient's principal value of largest size, and η is |Vxx − Vyy|/|Vzz|. In the methods other than HSE06, b and Vzz are from the principal values whose axes lie nearest to HSE06's. An atom's spin is the net spin, in electrons, of all the space that is nearer to it than to any other atom, so a vacancy's is shared among its neighbours. The parts by angular momentum are those within its PAW sphere, which misses much of a diffuse orbital and can take in some of a neighbour's. Places are in Å from the defect's middle. They and the axes are in the Cartesian frame of the primitive cell below. A small v is a vacancy.", "notes": ["In the search this charge was never the lowest, at any Fermi level in the gap, so it would be seen only out of equilibrium, as after light or irradiation."], "structure_in_HSE06": {"in_words": "One O lies between the sites, with 3 Ga at 1.80 to 2.11 Å and 1 N at 2.10 Å. Of the host's other atoms, these have drawn together: N–Ga from 3.23 to 2.27 Å. Of the host's other atoms, these have drawn apart: N–Ga from 1.95 to 3.13 Å.", "atoms_as_element_x_y_z_spin": ["O 0.00 0.00 0.00 0.27", "Ga -0.89 0.51 -1.48 -0.01", "N -1.15 0.66 1.64 0.61", "Ga 0.63 1.41 1.43 -0.01", "Ga -0.91 -1.26 1.43 -0.01", "Ga 0.60 -2.15 -1.12 0.00", "Ga 2.17 0.56 -1.12 0.00", "N 0.67 -2.29 0.83 0.00", "N 2.32 0.56 0.84 0.00", "N 0.69 1.54 -1.96 0.01", "N -0.99 -1.37 -1.96 0.01"]}, "spin_on_all_atoms_by_element": {"HSE06": {"Ga": -0.01, "N": 0.74, "O": 0.27}, "DD-PBE0": {"Ga": 0.0, "N": 0.73, "O": 0.27}, "r²SCAN": {"Ga": 0.0, "N": 0.74, "O": 0.26}, "PBEsol": {"Ga": 0.02, "N": 0.7, "O": 0.28}, "PBEsol on the mesh": {"Ga": 0.03, "N": 0.7, "O": 0.28}}, "isotopes": {"¹⁷O": {"I": "5/2", "γ/2π_MHz/T": -5.774, "Q_barn": -0.0256, "natural_abundance_percent": 0.038, "tests_on_radicals": {"with s-like spin": {"all_electron_a_in_HSE06_MHz": -275, "VASP's_error_percent": {"HSE06": 3, "r²SCAN": 15, "PBEsol": 6}}, "with pure p spin": {"all_electron_a_in_HSE06_MHz": -58.8, "VASP's_error_percent": {"HSE06": 5, "r²SCAN": 69, "PBEsol": 19}}, "VASP's_error_in_b_in_HSE06_percent": 2}}, "⁶⁹Ga": {"I": "3/2", "γ/2π_MHz/T": 10.248, "Q_barn": 0.171, "natural_abundance_percent": 60.108, "tests_on_radicals": {"with s-like spin": {"all_electron_a_in_HSE06_MHz": 1783, "VASP's_error_percent": {"HSE06": -1, "r²SCAN": -3, "PBEsol": 0}}, "with pure p spin": {"all_electron_a_in_HSE06_MHz": -310, "VASP's_error_percent": {"HSE06": 22, "r²SCAN": 31, "PBEsol": 5}}, "VASP's_error_in_b_in_HSE06_percent": -2}}, "¹⁴N": {"I": "1", "γ/2π_MHz/T": 3.078, "Q_barn": 0.02044, "natural_abundance_percent": 99.632, "tests_on_radicals": {"with s-like spin": {"all_electron_a_in_HSE06_MHz": 127, "VASP's_error_percent": {"HSE06": 2, "r²SCAN": 13, "PBEsol": 5}}, "with pure p spin": {"all_electron_a_in_HSE06_MHz": 26.2, "VASP's_error_percent": {"HSE06": 6, "r²SCAN": 67, "PBEsol": 22}}, "VASP's_error_in_b_in_HSE06_percent": 3}}}, "about_the_shells": "No symmetry was imposed on the runs. The approximate point group has those of the crystal's operations that keep the nearby atoms within 0.07 Å (0.2 Å in a flexible network, if its bonds match), and the main spins and their couplings within 15%, in HSE06 or on a mesh if one was run. Spins and tensors are averaged over it, since the supercell and its k-point often have less symmetry than the defect. Where they split like nuclei by more than that, the group found is too low. A shell is the nuclei of one element that lie about as far from the defect's middle and whose principal values match within about 5% of the largest, by symmetry or by chance. Its values are their mean, and its place, neighbours and axis are those of one of them. Only the defect's own atoms, those with the most spin and the most strongly coupled are given, and none that lies nearly as close to the defect's image in the next cell. The values are for one frozen structure, whose spin can be gathered on fewer atoms than ESR finds. A real centre that hops or tunnels between like distortions shows their average, and one on another of the host's sites may differ.", "approximate_point_group": "Cs", "shells": [{"nucleus": "¹⁷O", "count": 1, "role": "the defect's own", "place_Å": "0.00 0.00 0.00", "from_the_nearest_atom_with_the_most_spin_Å": 2.1, "neighbours": "3 Ga at 1.80 to 2.11 Å", "spin_on_each_atom": {"HSE06": 0.268, "DD-PBE0": 0.27, "r²SCAN": 0.264, "PBEsol": 0.276, "PBEsol on the mesh": 0.275}, "spin_in_its_sphere_in_HSE06": {"s": 0.012, "p": 0.233}, "isotropic_a_MHz": {"HSE06": -85.1, "DD-PBE0": -80.4, "r²SCAN": -93.1, "PBEsol": -70.4, "PBEsol on the mesh": -70.2}, "core's_part_of_a_in_HSE06_MHz": 38.9, "axial_b_MHz": {"HSE06": -45.6, "DD-PBE0": -45.8, "r²SCAN": -44.6, "PBEsol": -44.9, "PBEsol on the mesh": -44.6}, "principal_values_in_HSE06_MHz": [-176, -39.5, -39.5], "axis_of_b_in_HSE06": "-0.60 0.34 0.72", "quadrupole_coupling_eQVzz/h_MHz": {"HSE06": 2.62, "DD-PBE0": 2.66, "r²SCAN": 2.53, "PBEsol": 2.67, "PBEsol on the mesh": 2.62}, "η_in_HSE06": 0.9}, {"nucleus": "⁶⁹Ga", "count": 1, "place_Å": "-0.96 0.55 3.90", "from_the_nearest_atom_with_the_most_spin_Å": 2.27, "neighbours": "5 N at 1.97 to 2.27 Å", "spin_on_each_atom": {"HSE06": 0.007, "DD-PBE0": 0.007, "r²SCAN": 0.006, "PBEsol": 0.011, "PBEsol on the mesh": 0.011}, "spin_in_its_sphere_in_HSE06": {"s": -0.005, "p": -0.001, "d": 0.011}, "isotropic_a_MHz": {"HSE06": -96.2, "DD-PBE0": -88.4, "r²SCAN": -97.8, "PBEsol": -53.5, "PBEsol on the mesh": -53.7}, "axial_b_MHz": {"HSE06": 6.3, "DD-PBE0": 6.34, "r²SCAN": 6.21, "PBEsol": 6.51, "PBEsol on the mesh": 6.51}, "principal_values_in_HSE06_MHz": [-103, -102, -83.6], "axis_of_b_in_HSE06": "-0.08 0.05 1.00", "quadrupole_coupling_eQVzz/h_MHz": {"HSE06": 11.7, "DD-PBE0": 11.3, "r²SCAN": 11.2, "PBEsol": 9.59, "PBEsol on the mesh": 9.64}, "η_in_HSE06": 0.38}, {"nucleus": "⁶⁹Ga", "count": 1, "place_Å": "-2.73 1.57 1.53", "from_the_nearest_atom_with_the_most_spin_Å": 1.83, "neighbours": "4 N at 1.83 to 1.97 Å", "spin_on_each_atom": {"HSE06": -0.004, "DD-PBE0": -0.002, "r²SCAN": -0.004, "PBEsol": 0.0, "PBEsol on the mesh": 0.0}, "spin_in_its_sphere_in_HSE06": {"s": -0.005, "p": -0.007, "d": 0.009}, "isotropic_a_MHz": {"HSE06": -91.3, "DD-PBE0": -85.5, "r²SCAN": -92.7, "PBEsol": -73.6, "PBEsol on the mesh": -72.4}, "axial_b_MHz": {"HSE06": 3.76, "DD-PBE0": 3.76, "r²SCAN": 3.42, "PBEsol": 3.57, "PBEsol on the mesh": 3.65}, "principal_values_in_HSE06_MHz": [-95.4, -94.6, -83.7], "axis_of_b_in_HSE06": "0.78 -0.45 0.45", "quadrupole_coupling_eQVzz/h_MHz": {"HSE06": -23.4, "DD-PBE0": -23.3, "r²SCAN": -23.0, "PBEsol": -23.2, "PBEsol on the mesh": -23.0}, "η_in_HSE06": 0.91}, {"nucleus": "¹⁴N", "count": 1, "role": "the one with the most spin in HSE06", "place_Å": "-1.15 0.66 1.64", "neighbours": "4 Ga at 1.83 to 2.27 Å and 1 O at 2.10 Å", "spin_on_each_atom": {"HSE06": 0.609, "DD-PBE0": 0.593, "r²SCAN": 0.598, "PBEsol": 0.535, "PBEsol on the mesh": 0.535}, "spin_in_its_sphere_in_HSE06": {"s": 0.017, "p": 0.439}, "isotropic_a_MHz": {"HSE06": 25.4, "DD-PBE0": 23.3, "r²SCAN": 45.7, "PBEsol": 20.5, "PBEsol on the mesh": 20.4}, "core's_part_of_a_in_HSE06_MHz": -33.2, "axial_b_MHz": {"HSE06": 32.2, "DD-PBE0": 31.5, "r²SCAN": 32.1, "PBEsol": 27.9, "PBEsol on the mesh": 27.9}, "principal_values_in_HSE06_MHz": [89.8, -6.89, -6.67], "axis_of_b_in_HSE06": "-0.35 0.20 0.92", "quadrupole_coupling_eQVzz/h_MHz": {"HSE06": 3.15, "DD-PBE0": 3.04, "r²SCAN": 3.01, "PBEsol": 2.61, "PBEsol on the mesh": 2.62}, "η_in_HSE06": 0.07}, {"nucleus": "⁶⁹Ga", "count": 2, "place_Å": "0.63 1.41 1.43", "from_the_nearest_atom_with_the_most_spin_Å": 1.94, "neighbours": "4 N at 1.94 to 2.01 Å and 1 O at 2.11 Å", "spin_on_each_atom": {"HSE06": -0.007, "DD-PBE0": -0.006, "r²SCAN": -0.006, "PBEsol": -0.003, "PBEsol on the mesh": -0.003}, "spin_in_its_sphere_in_HSE06": {"s": -0.003, "p": -0.005, "d": 0.002}, "isotropic_a_MHz": {"HSE06": -57.9, "DD-PBE0": -52.3, "r²SCAN": -53.3, "PBEsol": -37.0, "PBEsol on the mesh": -38.7}, "axial_b_MHz": {"HSE06": 2.38, "DD-PBE0": 2.4, "r²SCAN": 2.04, "PBEsol": 2.26, "PBEsol on the mesh": 2.2}, "principal_values_in_HSE06_MHz": [-62.0, -58.6, -53.1], "axis_of_b_in_HSE06": "0.92 0.10 -0.38", "quadrupole_coupling_eQVzz/h_MHz": {"HSE06": -21.0, "DD-PBE0": -21.0, "r²SCAN": -20.7, "PBEsol": -20.8, "PBEsol on the mesh": -20.9}, "η_in_HSE06": 0.29}, {"nucleus": "⁶⁹Ga", "count": 1, "place_Å": "-0.89 0.51 -1.48", "from_the_nearest_atom_with_the_most_spin_Å": 3.13, "neighbours": "1 O at 1.80 Å and 3 N at 1.93 to 1.94 Å", "spin_on_each_atom": {"HSE06": -0.005, "DD-PBE0": -0.004, "r²SCAN": -0.004, "PBEsol": -0.002, "PBEsol on the mesh": -0.002}, "spin_in_its_sphere_in_HSE06": {"s": -0.002, "p": -0.004, "d": 0.001}, "isotropic_a_MHz": {"HSE06": -33.7, "DD-PBE0": -32.5, "r²SCAN": -35.4, "PBEsol": -32.5, "PBEsol on the mesh": -32.3}, "axial_b_MHz": {"HSE06": -1.43, "DD-PBE0": -1.39, "r²SCAN": -1.59, "PBEsol": -1.47, "PBEsol on the mesh": -1.46}, "principal_values_in_HSE06_MHz": [-36.6, -33.5, -31.1], "quadrupole_coupling_eQVzz/h_MHz": {"HSE06": 39.2, "DD-PBE0": 38.8, "r²SCAN": 38.1, "PBEsol": 37.6, "PBEsol on the mesh": 37.7}, "η_in_HSE06": 0.46}, {"nucleus": "¹⁴N", "count": 1, "place_Å": "-2.66 1.53 3.49", "from_the_nearest_atom_with_the_most_spin_Å": 2.55, "neighbours": "4 Ga at 1.91 to 2.00 Å", "spin_on_each_atom": {"HSE06": 0.09, "DD-PBE0": 0.092, "r²SCAN": 0.096, "PBEsol": 0.1, "PBEsol on the mesh": 0.098}, "spin_in_its_sphere_in_HSE06": {"s": 0.01, "p": 0.063}, "isotropic_a_MHz": {"HSE06": 26.4, "DD-PBE0": 26.2, "r²SCAN": 28.9, "PBEsol": 26.2, "PBEsol on the mesh": 27.0}, "core's_part_of_a_in_HSE06_MHz": -4.43, "axial_b_MHz": {"HSE06": 4.73, "DD-PBE0": 4.79, "r²SCAN": 5.01, "PBEsol": 4.99, "PBEsol on the mesh": 4.84}, "principal_values_in_HSE06_MHz": [35.9, 21.8, 21.6], "axis_of_b_in_HSE06": "-0.63 0.36 0.69", "quadrupole_coupling_eQVzz/h_MHz": {"HSE06": -0.56, "DD-PBE0": -0.54, "r²SCAN": -0.53, "PBEsol": -0.43, "PBEsol on the mesh": -0.44}, "η_in_HSE06": 0.4}, {"nucleus": "⁶⁹Ga", "count": 2, "place_Å": "2.17 0.56 -1.12", "from_the_nearest_atom_with_the_most_spin_Å": 4.31, "neighbours": "4 N at 1.95 to 1.99 Å", "spin_on_each_atom": {"HSE06": 0.001, "DD-PBE0": 0.002, "r²SCAN": 0.002, "PBEsol": 0.003, "PBEsol on the mesh": 0.003}, "spin_in_its_sphere_in_HSE06": {"d": 0.001}, "isotropic_a_MHz": {"HSE06": -9.08, "DD-PBE0": -8.68, "r²SCAN": -8.93, "PBEsol": -5.43, "PBEsol on the mesh": -5.18}, "axial_b_MHz": {"HSE06": 0.81, "DD-PBE0": 0.89, "r²SCAN": 0.95, "PBEsol": 1.2, "PBEsol on the mesh": 1.2}, "principal_values_in_HSE06_MHz": [-9.92, -9.87, -7.46], "axis_of_b_in_HSE06": "0.82 0.27 -0.50", "quadrupole_coupling_eQVzz/h_MHz": {"HSE06": 13.0, "DD-PBE0": 12.9, "r²SCAN": 12.9, "PBEsol": 12.1, "PBEsol on the mesh": 12.1}, "η_in_HSE06": 0.76}], "agreement_between_methods": {"about": "Each is against HSE06. The overlap is 1 − Σ|s − s′|/Σ(|s| + |s′|) over all atoms, and is 1 where their spins are the same. The counts and the mean are over the shells above that have a principal value of 5 MHz or more in HSE06, and the mean is of the changes' sizes, in the principal value whose axis lies nearest to that of HSE06's largest.", "DD-PBE0": {"overlap_of_the_atoms'_spins": 0.99, "shells_with_the_same_sign_of_a": "8 of 8", "same_strongest_shell": true, "mean_change_in_the_largest_principal_value_percent": 5}, "r²SCAN": {"overlap_of_the_atoms'_spins": 0.98, "shells_with_the_same_sign_of_a": "8 of 8", "same_strongest_shell": true, "mean_change_in_the_largest_principal_value_percent": 6}, "PBEsol": {"overlap_of_the_atoms'_spins": 0.93, "shells_with_the_same_sign_of_a": "8 of 8", "same_strongest_shell": true, "mean_change_in_the_largest_principal_value_percent": 20}}, "host_crystal": {"space_group": "P6_3mc", "primitive_cell_Å": ["3.1839 0.0000 0.0000", "-1.5920 2.7574 0.0000", "0.0000 0.0000 5.1846"], "supercell_matrix": [[3, -1, 1], [-2, -3, 2], [1, -2, -2]], "nearest_image_Å": 12.6}, "run_times": ["a rough start in PBEsol or PBEsol+U, an HSE06 relaxation, and the couplings in HSE06 and then in the three other methods, and in PBEsol on a mesh, in VASP (157 atoms): 6,433 s on 32 vCPUs (AMD EPYC)."]}